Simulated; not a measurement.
{"formula": "MgIrAuIn", "space_group": "P4mm", "property": "relaxed structure and formation energy", "method": {"name": "r²SCAN", "program": "our DFT code", "known_error": "On alloys and other crystals with few anions or none in our tests, it missed measured formation enthalpies by 0.05 eV per atom and volumes by 1.5% on average. Its competing phases and elements may have used any of our builds. Put on one zero, their energies agreed within 0.13 meV per atom in nine of ten, but about one magnetic run in fifty ended in another state."}, "notes": ["A learned potential took the relaxation's first steps, and DFT finished it. No distortion of lower symmetry was looked for, except any that an order of spins or orbitals brings, so the crystal may be unstable against one.", "The values with spin–orbit coupling rest on a further run, with no atom moved. All the others leave it out. In our tests on six compounds, our DFT code and VASP differed by 0.01 eV per atom on average in the coupling's effect on the formation energy.", "The hull is built from a list of measured and predicted phases of these elements, in the same method. Most of those were relaxed by a learned potential and then loosely by DFT, which in a few left the potential's cell as it was.", "In our tests the cohesive energies of 22 transition metals missed by 0.4 eV per atom on average, and a compound carries its elements' errors in proportion.", "The states at the Fermi level are averaged over about 0.1 eV.", "The formation energy is relative to hcp Mg, fcc Ir, fcc Au and tetragonal In.", "Our list of phases has no other structure of this formula, so none was compared."], "values": {"formation_energy_eV_per_atom": -0.339, "energy_above_hull_meV_per_atom": 78, "cohesive_energy_eV_per_atom": 4.0, "band_gap_eV": 0.0, "states_at_fermi_level_per_eV_per_atom": 0.26, "unenhanced_sommerfeld_coefficient_mJ_per_K2_per_mol_of_atoms": 0.62, "density_g_per_cm3": 12.79, "volume_Å3_per_atom": 17.15, "magnetic_order": "none", "formation_energy_with_spin_orbit_eV_per_atom": -0.324, "band_gap_with_spin_orbit_eV": 0.0, "states_at_fermi_level_with_spin_orbit_per_eV_per_atom": 0.28, "dimensions_of_bonding": 3, "is_polar": true, "nearest_neighbours_Å": {"Mg–Ir": 2.72, "Ir–In": 2.76, "Mg–Au": 2.83}, "neighbours": {"Mg": "4 Ir at 2.72 Å, 4 Au at 2.83 Å and 4 Mg at 3.13 Å", "Ir": "4 Mg at 2.72 Å, 4 In at 2.76 Å and 4 Ir at 3.13 Å", "Au": "4 Mg at 2.83 Å, 4 In at 2.99 Å and 4 Au at 3.13 Å", "In": "4 Ir at 2.76 Å, 4 Au at 2.99 Å and 4 In at 3.13 Å"}, "shortest_distances_of_other_pairs_Å": {"Mg–In": 3.23, "Ir–Au": 3.33}, "lowest_mixture_of_other_formulas": [{"formula": "MgAu", "space_group": "Pm-3m", "share_of_atoms": 0.375, "formation_energy_eV_per_atom": -0.61, "structure_is_from": "the Materials Project"}, {"formula": "IrAuIn4", "space_group": "P4/mmm", "share_of_atoms": 0.375, "formation_energy_eV_per_atom": -0.314, "structure_is_from": "Alexandria"}, {"formula": "MgIr3", "space_group": "Imm2", "share_of_atoms": 0.25, "formation_energy_eV_per_atom": -0.28, "structure_is_by_analogy": true}], "energy_above_that_mixture_meV_per_atom": 78}, "structure": {"cell": {"a": 3.13, "c": 7.003}, "sites": [["Mg", "1a", 0, 0, 0], ["Ir", "1b", 0.5, 0.5, 0.2247], ["Au", "1b", 0.5, 0.5, 0.7489], ["In", "1a", 0, 0, 0.461]], "relaxed_in": "r²SCAN", "before_relaxation": {"source": "a calculated one from the Alexandria database", "space_group": "P4mm", "cell": {"a": 3.155, "c": 7.09}, "sites": [["Mg", "1a", 0, 0, 0], ["Ir", "1b", 0.5, 0.5, 0.2248], ["Au", "1b", 0.5, 0.5, 0.7502], ["In", "1a", 0, 0, 0.4616]]}}, "notes_on_the_results": {"notes": ["No lower state came from starting with parallel spins."]}, "run_times": {"relaxation_and_ground_state": ["The learned potential PET-MAD, first guess at the structure, which DFT may not use (4 atoms): 10 s on 4 vCPUs (Intel Xeon).", "Our DFT code, r²SCAN single point, 4 runs (4 atoms): from 9 s (128 k-points, spin-polarised) to 12 s (486 k-points, spin-polarised, light settings) on 4 vCPUs (Intel Xeon), summing to 41 s.", "Our DFT code, r²SCAN relaxation (4 atoms, 576 k-points, 6 steps): 22 s on 4 vCPUs (Intel Xeon).", "Our DFT code, r²SCAN relaxation (4 atoms, 3,072 k-points, 5 steps): 7 s on 16 vCPUs (AMD EPYC).", "Our DFT code, r²SCAN single point with band energies (4 atoms, 648 k-points, bands at 286 k-points): 27 s on 4 vCPUs (Intel Xeon).", "Our DFT code, r²SCAN single point with density of states (4 atoms, 2,000 k-points): 43 s on 4 vCPUs (Intel Xeon).", "Our DFT code, r²SCAN+SOC single point with density of states (4 atoms, 2,000 k-points): 11 s on 16 vCPUs (AMD EPYC).", "Together these used 14 vCPU-minutes."]}}